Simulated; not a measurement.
{"formula": "KAg2BiF8", "space_group": "P-1", "property": "band gap", "method": {"name": "HSE06, without phonons or spin–orbit coupling, but for the values that name the coupling", "program": "dft", "known_error": "We have no test on such magnets, and in our tests on 44 magnetic insulators of 3d metals HSE06 missed the measured gap by 0.7 eV on average."}, "notes": ["That is with the moments along c, and is only an estimate, since a magnet's band edges may be other states in the two methods.", "Coordinates of k are in the reciprocal axes of the conventional cell.", "The remaining notes are on the crystal's structure and ground state.", "r²SCAN can choose the wrong magnetic order, or give one to a crystal that really has none."], "values": {"band_gap_eV": 2.7, "gap_type": "indirect", "valence_top_at": "zone-boundary point k = (0.5, 0.5, 0.5)", "conduction_bottom_at": "Γ", "least_direct_gap_eV": 2.8, "least_direct_gap_at": "zone-boundary point k = (0.5, 0.5, 0.5)", "band_gap_with_spin_orbit_eV": 2.67, "sizes_of_the_largest_moments_within_atomic_spheres_μB": {"Ag": 0.59, "F": 0.16}}, "structure": {"cell": {"a": 4.162, "b": 5.645, "c": 8.066, "alpha": 83.07, "beta": 88.96, "gamma": 82.64}, "sites": [["K", "1a", 0, 0, 0], ["Ag", "2i", 0.4839, 0.4879, 0.2439], ["Bi", "1b", 0, 0, 0.5], ["F", "2i", 0.0598, 0.7424, 0.7482], ["F", "2i", 0.0757, 0.7352, 0.3042], ["F", "2i", 0.4484, 0.2321, 0.4642], ["F", "2i", 0.446, 0.2821, 0.9629]], "relaxed_in": "r²SCAN", "starting_structure": "a calculated one from the Alexandria database"}, "ground_state": {"method": "r²SCAN", "program": "dft", "energy_above_hull_meV_per_atom": 52, "band_gap_eV": 1.17, "band_gap_with_spin_orbit_eV": 1.14, "magnetic_order": "antiferromagnetic"}, "notes_on_the_results": {"notes": ["The gap with spin–orbit coupling is HSE06's, less the 0.03 eV that the coupling takes from the gap in r²SCAN on this structure."]}, "run_times": {"this_property": ["HSE06 single point with band energies (12 atoms, 40 k-points, bands at 5 k-points, spin-polarised): 65 s on 16 vCPUs (Intel Xeon)."]}}